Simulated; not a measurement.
{"formula": "Sc2HfPd", "space_group": "P4/mmm", "property": "magnetic ground state among collinear orders", "method": {"name": "r²SCAN", "program": "dft", "known_error": "On metals with no moment on V to Ni or in an f shell in our tests, it told rightly whether a magnet has a net moment or is an antiferromagnet in 4 of 7, gave moments to 7 of 18 that have no magnetic order, and made weak magnets' moments several times too large. Its competing phases and elements may have used any of our builds. Put on one zero, their energies agreed within 0.13 meV per atom in nine of ten, but about one magnetic run in fifty ended in another state."}, "notes": ["The moments are spins alone, and a site's is that within a sphere whose radius is about 0.4 of its atom's shortest bond.", "The values with spin–orbit coupling rest on a further run, with no atom moved and the spins started along c. All the others leave it out."], "caution": "Some of these results are doubtful; see the notes after them.", "values": {"magnetic_order": "antiferromagnetic", "kind_of_order_is_decided_in_this_method": true, "net_moment_μB_per_formula_unit": 0.0, "site_moments_μB": {"Hf": [0.36, -0.36]}, "with_spin_orbit": {"sizes_of_spin_moments_μB": {"Hf": 0.34}}, "without_it_on_the_same_k_points": {"sizes_of_spin_moments_μB": {"Hf": 0.36}}, "list_of_orders": [{"order": "the ground state's order (spins opposed in all of the Hf–Hf pairs at 3.29 Å)", "energy_meV_per_magnetic_atom": -11.7}, {"order": "no moments", "energy_meV_per_magnetic_atom": 0}]}, "structure": {"cell": {"a": 3.293, "c": 7.534}, "sites": [["Sc", "2g", 0, 0, 0.2844], ["Hf", "1c", 0.5, 0.5, 0], ["Pd", "1d", 0.5, 0.5, 0.5]], "relaxed_in": "r²SCAN", "starting_structure": "a calculated one from the Alexandria database"}, "ground_state": {"method": "r²SCAN", "program": "dft", "energy_above_hull_meV_per_atom": 96}, "notes_on_the_results": {"notes": ["By their coarse meshes of k-points, the list's energies can be several meV off.", "Spins are opposed in all of the Hf–Hf pairs at 3.29 Å and in none at 4.66 Å. The spins form alternating (111) layers, 2.2 Å apart. Only some starts reach its moments, and DFT often gives such a metal moments that the real one lacks, so this one's may not be real.", "This is the lowest state found from nine collinear starts. The list's distances and energies, per Hf, are from rougher runs with fewer k-points, on the structure relaxed from parallel spins. With the full k-points, and relaxed only where that promised a gain, this state lies 11.7 meV per Hf below the state without moments. Relaxing this order promised next to no gain, so its structure is the one to which the parallel start relaxed."]}}